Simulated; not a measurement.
{"formula": "La4Bi3", "space_group": "I-43d", "property": "plasma frequency and Fermi velocity", "method": {"name": "r²SCAN+rVV10", "program": "The DFT code and BoltzTraP2 26.3.1", "known_error": "In our tests on 28 metals, its plasma frequencies missed the measured ones by 13% in the median and were mostly too high, most of all in the magnets Fe and FeSn, at 1.7 and 2.6 times the measured."}, "notes": ["BoltzTraP2 interpolated the bands from 56 irreducible k-points. The sums over the Fermi surface are at 300 K, without spin–orbit coupling. The plasma frequency is Drude's, unscreened. All electrons are taken to have one mean free path λ, which isn't calculated. Correlations that make electrons heavier are left out.", "These are the figures of the magnetic order that is given, and can change much with that order."], "caution": "The crystal's structure or ground state is in some doubt; see the notes after the results.", "values": {"plasma_frequency_eV": 1.22, "rms_fermi_velocity_1e5_m_per_s": 1.69, "resistivity_times_mean_free_path_1e-16_ohm_m2": 65.6, "spin_polarisation_of_current_percent": 17}, "structure": {"cell": {"a": 9.86}, "sites": [["La", "16c", 0.0707, 0.0707, 0.0707], ["Bi", "12a", 0.375, 0, 0.25]], "relaxed_in": "r²SCAN+rVV10", "starting_structure": "a calculated one from the Materials Project"}, "ground_state": {"method": "r²SCAN+rVV10", "program": "dft", "energy_above_hull_meV_per_atom": 16, "magnetic_order": "ferromagnetic"}, "notes_on_the_results": {"notes": ["The mean plasma frequency is 0.93 eV for the majority spin and 0.79 eV for the minority spin, which add in squares. In these sums the two spins have 0.28 and 0.41 states per eV and atom, with root-mean-square velocities of 2.02 and 1.41 × 10⁵ m/s. With one relaxation time, the current's spin polarisation is 17%, in favour of the majority spin.", "The remaining notes are on the crystal's structure and ground state.", "DFT often gives a metal weak moments that the real one lacks, so this one's may not be real."]}, "run_times": {"this_property": ["r²SCAN+rVV10 single point with band energies, 5 runs (14 atoms, 6×6×6 k-mesh, spin-polarised): from 39 s (bands at 16 k-points) to 4.0 min (bands at 320 k-points) on 16 vCPUs (AMD EPYC), summing to 9.7 min.", "BoltzTraP2, band interpolation and Boltzmann transport, 3 runs (14 atoms): from 3 s (16 bands, 16 irreducible k-points) to 5 s (18 bands, 56 irreducible k-points) on 4 vCPUs (AMD EPYC), summing to 12 s.", "Together these used 2.6 vCPU-hours."]}}